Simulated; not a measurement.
{"formula": "PuOI", "space_group": "P4/nmm", "property": "a calculation that gave no result", "of": {"calculation": "a vacancy", "settings": {"element": "O"}}, "method": {"name": "a vacancy, for the crystal as relaxed in r²SCAN+rVV10", "program": "dft"}, "notes": ["The remaining notes are on the crystal's structure and ground state.", "A partly filled 5f shell has several states in r²SCAN, and a calculation can end in one that is up to 0.1 eV per atom above the lowest, with another gap and another ranking of the magnetic orders.", "r²SCAN puts the filled 5f levels of plutonium too high and the empty ones too low, so the real gap may be much wider than r²SCAN's, as it was by 1.5 to 2 eV in our tests of three dioxides.", "r²SCAN+rVV10 can choose the wrong magnetic order, or give one to a crystal that really has none."], "caution": "The crystal's structure or ground state is in some doubt; see the notes after the results.", "structure": {"origin_choice": 2, "cell": {"a": 4.023, "c": 9.187}, "sites": [["Pu", "2c", 0.25, 0.25, 0.129], ["O", "2a", 0.75, 0.25, 0], ["I", "2c", 0.25, 0.25, 0.6699]], "relaxed_in": "r²SCAN+rVV10", "starting_structure": "a measured one from the Crystallography Open Database"}, "ground_state": {"method": "r²SCAN+rVV10", "program": "dft", "energy_above_hull_meV_per_atom": 0, "magnetic_order": "antiferromagnetic"}, "notes_on_the_results": {"notes": ["The calculation didn't finish.", "The remaining notes are on the crystal's structure and ground state.", "The ground state's moments on plutonium are the spins alone, without the orbital moments that spin–orbit coupling brings. The real moments on plutonium, and their order, may be quite different, or they may vanish.", "In its magnetic order, a distortion shifts atoms by up to 0.01 Å, which is averaged out in the structure that is given.", "The ground state's band edges weren't searched for again with spin–orbit coupling, so its gap with that may be too wide."]}, "run_times": {"this_calculation": ["The learned potential PET-OMat, relaxations of a supercell with a vacancy (71 atoms, 2 defect positions): 40 s on 16 vCPUs (AMD EPYC).", "r²SCAN+rVV10 relaxation in a fixed cell, with its SCF unconverged, 2 runs (71 atoms, 6 k-points, spin-polarised): 32 to 39 min each on 16 vCPUs (Intel Xeon).", "r²SCAN+rVV10 relaxation in a fixed cell, unfinished, 2 runs (71 atoms, 6 k-points, spin-polarised): 5.0 h each on 32 vCPUs (Intel Xeon).", "r²SCAN+rVV10 single point, 2 runs (24 atoms, spin-polarised): 3.5 min (72 k-points) and 15 min (18 k-points) on 16 vCPUs.", "Together these used 344 vCPU-hours."]}}